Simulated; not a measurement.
{"formula": "TaP", "space_group": "I4_1md", "property": "Raman spectrum", "method": {"name": "harmonic modes at Γ, from force constants by perturbation theory in r²SCAN", "program": "The DFT code, with our own scripts for the modes and their symmetries", "known_error": "In our tests on 8 metals, half of 23 measured Raman lines were met within 2.1%, but three were 13 to 15% off."}, "notes": ["Only a few kinds of bond are examined in naming a mode's motion, so it may also stretch others.", "The lines' areas aren't calculated.", "The k-points can move a metal's low modes far: in our tests a denser mesh raised one by half in one metal, and made a large imaginary one real in another.", "The values leave out spin–orbit coupling."], "caution": "Some of these results are doubtful; see the notes after them.", "structure": {"cell": {"a": 3.324, "c": 11.391}, "sites": [["Ta", "4a", 0, 0, 0], ["P", "4a", 0, 0, 0.4168]], "relaxed_in": "r²SCAN", "starting_structure": "a calculated one from the Materials Project"}, "values": {"lines_allowed_by_symmetry": 6, "strongest_line_cm-1": null, "strongest_line_percent_of_area": null, "strongest_line_efficiency_1e-9_per_cm_per_sr": null, "total_efficiency_1e-9_per_cm_per_sr": null, "lines": [{"frequency_cm-1": 143, "symmetry": "E", "kinetic_energy_and_motion": "Ta 94%"}, {"frequency_cm-1": 188, "symmetry": "B1", "kinetic_energy_and_motion": "Ta 100%"}, {"frequency_cm-1": 329, "symmetry": "E", "kinetic_energy_and_motion": "P 86%; stretches Ta–P"}, {"frequency_cm-1": 362, "symmetry": "E", "kinetic_energy_and_motion": "P 93%; stretches Ta–P"}, {"frequency_cm-1": 371, "symmetry": "A1", "kinetic_energy_and_motion": "P 85%; stretches Ta–P"}, {"frequency_cm-1": 412, "symmetry": "B1", "kinetic_energy_and_motion": "P 100%"}], "optical_modes_by_where_symmetry_allows_them": {"Raman": "2B1", "Raman and infrared": "A1 + 3E"}}, "measured": ["The measured highest Raman-active phonon that isn't an LO mode is 411 cm⁻¹, at room temperature, by Raman scattering, on a single crystal (Gupta et al., arXiv:1709.09368, 2017).", "A measured frequency includes anharmonicity, which a harmonic one leaves out, and a mode that the measurement doesn't see can lie higher."], "ground_state": {"method": "r²SCAN", "program": "dft", "energy_above_hull_meV_per_atom": 0, "magnetic_order": "none"}, "notes_on_the_results": {"notes": ["In r²SCAN the crystal has no gap, so any laser would be in resonance.", "A separate calculation of its harmonic spectrum, by frozen waves, found no imaginary mode at its own wavevectors.", "The remaining notes are on the crystal's structure and ground state.", "The ground state's bands, in r²SCAN, touch or overlap only slightly, and that functional can close a real gap."]}, "run_times": {"this_property": ["r²SCAN DFPT Γ-point phonons with their ground state (4 atoms, 3,200 k-points): 2.8 min on 16 vCPUs (AMD EPYC)."]}}